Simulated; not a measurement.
{"formula": "Zn(NH3)CO3", "space_group": "Pna2_1", "property": "point defect", "of": {"defect": "Li on Zn's site"}, "method": {"name": "r²SCAN+rVV10 supercell at one k-point, searched from several starting structures in PBEsol, corrected for its size, and set against HSE06's band edges", "program": "VASP 6.6.1, with our DFT code for the band edges and the permittivity, and pydefect 0.10.1 for the correction", "known_error": "Twenty-four acceptors' levels were 0.26 eV from measured ones on average, and mostly too deep, and localised holes were up to 0.8 eV too deep; formation energies were 0.5 eV off for Schottky and Frenkel pairs, nearly all in halides, and a like calculation of neutral oxygen vacancies was 0.8 eV off."}, "notes": ["Charges from +1 to −1 were calculated, in a supercell of 72 atoms whose images lie 9.2 Å apart. There, at one mean-value k-point, away from Γ, VASP relaxed eight defect structures with PBEsol, and then, with r²SCAN+rVV10, the best at each charge that the defect held. A relaxation stops, often at its first step in the second functional, once it is predicted to gain under 4 meV more in the first or 8 meV in the second, and that gain is counted. One that runs out of steps may have up to 50 meV left. The size correction (after Kumagai and Oba) uses a static permittivity of 4.5 to 5.2 by axis.", "The remaining notes are on the crystal's structure and ground state.", "The gap in r²SCAN+rVV10 is typically 20 to 30% too narrow, by our tests."], "caution": "Some of these results are doubtful; see the notes after them.", "values": {"host_band_gap_eV": 5.8, "stable_charges": [0, -1], "further_charges_may_be_stable": true, "transition_levels": [{"charges": "0/-1", "above_valence_band_eV": 2.16, "below_conduction_band_eV": 3.64, "kind": "hole localised at the defect"}], "formation_energy_with_fermi_level_at_valence_band_top_eV": {"0": 1.94, "-1": 4.09}, "formation_energy_with_fermi_level_in_mid_gap_eV": 1.19, "growth_for_these_energies": {"chemical_potentials_from_elements_at_0_K_eV": {"Li": -2.56, "Zn": -0.94}, "in_equilibrium_with": ["elemental C", "solid ZnO from the Materials Project", "solid ZnCO₃ from the Materials Project", "solid NH₄CH₂O₂N from the Materials Project", "solid Li₂CO₃ from the Materials Project", "solid (NH₄)₂CO₃·H₂O from OQMD"]}, "unpaired_electrons": {"0": 1, "-1": 0}, "capture_of_a_carrier": {"charge_before": 0, "captures": "electron", "zero_phonon_line_eV": 3.64, "relaxation_energy_eV": 1.53, "mean_phonon_energy_meV": 107, "huang_rhys_factor": null, "classical_barrier_to_nonradiative_capture_eV": 0.73, "emission_peak_if_radiative_eV": 2.11, "emission_width_at_300_K_eV": 0.97}}, "structure": {"cell": {"a": 9.197, "b": 7.544, "c": 5.256}, "sites": [["Zn", "4a", 0.1426, 0.1825, 0], ["C", "4a", 0.122, 0.8616, 0.2578], ["O", "4a", 0.0148, 0.1065, 0.7241], ["O", "4a", 0.1606, 0.7188, 0.3731], ["O", "4a", 0.218, 0.9687, 0.1745], ["N", "4a", 0.0607, 0.3455, 0.2605], ["H", "4a", 0.0446, 0.6304, 0.7112], ["H", "4a", 0.0612, 0.2818, 0.4321], ["H", "4a", 0.11, 0.4654, 0.2861]], "relaxed_in": "r²SCAN+rVV10", "starting_structure": "a calculated one from the Materials Project"}, "ground_state": {"method": "r²SCAN+rVV10", "program": "our DFT code", "energy_above_hull_meV_per_atom": 3, "magnetic_order": "none"}, "notes_on_the_results": {"notes": ["Aligned by the mean electrostatic potential, HSE06's valence-band top lies 0.92 eV below r²SCAN+rVV10's, and its conduction-band bottom 0.55 eV above r²SCAN+rVV10's, whose gap is 4.33 eV with the supercell's settings. Unless it is said below, a deep level stays put while those edges move, so its depth changes by that edge's shift.", "At the level (0/−1) the hole is localised on a single N (one with 3 H and 1 Li neighbours). Its energy is taken from the orbital that it empties, in the distorted cell with that orbital filled, since r²SCAN would spread it out, and moves with the valence-band top from r²SCAN to HSE06. It isn't known whether the defect can turn positive, since no starting structure put a second hole into the first one's distortion.", "At a charge of −1, it has 3 O at 1.90 to 1.96 Å and 1 N at 2.06 Å, where Zn had 3 O at 1.95 to 1.98 Å and 1 N at 1.99 Å. At a charge of 0 the defect has the localised hole. 89% of its orbital is on one N. The N's 3 bonds to H, of 1.02 Å, lengthen by 0.01 Å, and its bond to Li, of 2.06 Å, lengthens by 0.88 Å. The N moves 0.48 Å relative to those neighbours.", "By these energies the crystal can't form from H₂, N₂ and O₂ at 1000 K and 1 bar (−0.71 eV for H, −1.03 eV for N and −1.10 eV for O), so, of the growths that its competing phases allow, the one that needs the least of those gases is taken, whether or not it is the best. These energies put the crystal 3 meV per atom above its competing phases of other formulas, which is within the functional's error, so it is taken as level with them, which narrows the chemical potentials' range or fixes them.", "At a charge of 0 the defect can capture an electron from the conduction-band bottom, which frees 3.64 eV. The atoms then move, by 3.9 amu^½ Å in mass-weighted distance, and give 1.53 eV to phonons, so the emission peaks at 2.11 eV. Of that relaxation, 0.37 eV is the correction for the cell's size, mostly for the ions' polarisation beyond it. The motion and its forces are only those within the cell. By the forces that set off that motion, the phonons' mean energy is 107 meV, and so the Huang–Rhys factor is 14. That makes the band 0.95 eV wide at half its height in the cold, and 0.97 eV at 300 K. The two states' parabolas cross 0.73 eV up, which is the classical barrier to capture without light. Any error in HSE06's gap passes into these energies. Stiff modes rule the phonons' mean energy, and far softer ones the atoms' motion, so that Huang–Rhys factor can't be trusted. The electron is taken from its band's edge, though by this method it first traps itself in this crystal, by perhaps 0.23 eV, which would lower the zero-phonon line by as much. In our tests in GaN, this method's emission peaks were 0.15 to 0.9 eV too low.", "By this method a hole also traps itself in the perfect crystal, by 0.72 eV, so no more than the rest of its depth binds it to the defect.", "With the Fermi level less than 1.71 eV below the conduction-band bottom its energy is below zero, so it would form until it had pushed the Fermi level back.", "Only the nearest neighbours are listed, so longer bonds may be left out. HSE06 often makes so wide a gap too narrow, by a few tenths of an eV or, in the widest, by over 2 eV, so levels may lie further from one edge or both than is given, and one just inside the true gap may be missed. The edges' error also passes into the formation energies of charged states, and of those with a shallow or localised carrier."]}, "run_times": {"this_property": ["Our DFT code, r²SCAN single point (36 atoms, 45 k-points): 16 s on 4 vCPUs (AMD EPYC).", "Our DFT code, r²SCAN single point (36 atoms, 120 k-points): 16 s on 16 vCPUs (AMD EPYC).", "Our DFT code, r²SCAN single point with band energies (36 atoms, 45 k-points, bands at 54 k-points): 19 s on 16 vCPUs (AMD EPYC).", "Our DFT code, r²SCAN single point with band energies (36 atoms, 45 k-points, bands at 4 k-points): 25 s on 4 vCPUs (AMD EPYC).", "Our DFT code, HSE06 single point (36 atoms, 18 k-points): 58 s on 16 vCPUs (AMD EPYC).", "Our DFT code, r²SCAN single point with band energies (36 atoms, 64 k-points, bands at 4 k-points): 11 s on 16 vCPUs (AMD EPYC).", "Our DFT code, r²SCAN DFPT Γ-point phonons, permittivity and Born charges with their ground state (36 atoms, 45 k-points, further k-points of its own for the field's response): 84 s on 16 vCPUs (AMD EPYC).", "pydefect, finite-size charge corrections, 17 runs: 2 to 6 s each on 4 vCPUs, summing to 49 s.", "Its runs, timed or not, include those on the perfect crystal, and any on an element, but not those behind its hull of competing phases."]}}